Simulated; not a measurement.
{"formula": "Na2Ge3P3", "space_group": "C2/m", "property": "point defect", "of": {"defect": "S on P's site", "site": ["P", "4i", 0.2522, 0, 0.804]}, "method": {"name": "r²SCAN supercell at one k-point, searched from several starting structures in PBEsol, corrected for its size, and set against HSE06's band edges", "program": "VASP 6.6.1, with our DFT code for the band edges and the permittivity, and pydefect 0.10.1 for the correction"}, "notes": ["Charges from +1 to −1 were calculated, in a supercell of 48 atoms whose images lie 10.3 Å apart. There, at one mean-value k-point, away from Γ, VASP relaxed twelve defect structures with PBEsol, and then, with r²SCAN, the best at each charge that the defect held. A relaxation stops, often at its first step in the second functional, once it is predicted to gain under 4 meV more in the first or 8 meV in the second, and that gain is counted. One that runs out of steps may have up to 50 meV left. The size correction (after Kumagai and Oba) uses a static permittivity of 11.3 to 13.0 by axis. Of three sites it is on the one that is lowest at a charge of +1, by 0.39 and 0.62 eV in PBEsol. Its other charges were started only there, and on another site its levels may differ.", "Only the nearest neighbours are listed, so longer bonds may be left out.", "The remaining notes are on the crystal's structure and ground state.", "The gap in r²SCAN is typically 20 to 30% too narrow, by our tests."], "caution": "Some of these results are doubtful; see the notes after them.", "values": {"host_band_gap_eV": 1.73, "stable_charges": [1, 0], "further_charges_may_be_stable": true, "transition_levels": [{"charges": "+1/0", "above_valence_band_eV": null, "below_conduction_band_eV": null}], "formation_energy_with_fermi_level_at_valence_band_top_eV": {"+1": 0.24, "0": null}, "formation_energy_with_fermi_level_in_mid_gap_eV": 1.1, "growth_for_these_energies": {"favours_the_defect": "most", "chemical_potentials_from_elements_at_0_K_eV": {"S": -1.75, "P": -0.17}, "in_equilibrium_with": ["elemental Ge", "solid NaGe₃P₃ from the Materials Project", "solid Na₂S from the Materials Project"]}, "unpaired_electrons": {"+1": 0, "0": 1}}, "structure": {"cell": {"a": 17.614, "b": 3.615, "c": 11.374, "beta": 93.06}, "sites": [["Na", "4i", 0.1531, 0, 0.0345], ["Na", "4i", 0.1674, 0, 0.3608], ["Ge", "4i", 0.01, 0, 0.207], ["Ge", "4i", 0.0433, 0, 0.5885], ["Ge", "4i", 0.3273, 0, 0.2376], ["P", "4i", 0.2522, 0, 0.804], ["P", "4i", 0.373, 0, 0.4373], ["P", "4i", 0.4356, 0, 0.1288]], "relaxed_in": "r²SCAN", "starting_structure": "a calculated one from the Open Quantum Materials Database"}, "ground_state": {"method": "r²SCAN", "program": "our DFT code", "energy_above_hull_meV_per_atom": 0, "magnetic_order": "none"}, "notes_on_the_results": {"notes": ["Aligned by the mean electrostatic potential, HSE06's valence-band top lies 0.19 eV below r²SCAN's, and its conduction-band bottom 0.15 eV above r²SCAN's, whose gap is 1.39 eV with the supercell's settings. Unless it is said below, a deep level stays put while those edges move, so its depth changes by that edge's shift.", "It isn't known whether the defect can turn negative.", "At a charge of +1, it has 2 Ge at 2.36 Å, where P had 2 Ge at 2.32 Å. At a charge of 0 the defect has the localised electron. 28% of its orbital is on one Ge, with 16% on one S and 14% in all on two P nearby. The Ge's 3 bonds to P, of 2.31 to 2.35 Å, lengthen by 0.04 Å, and its bond to S, of 2.37 Å, lengthens by 0.25 Å.", "The following capture's numbers are only for information, and aren't settled, since the energy of one of its two charges isn't. At a charge of 0 the defect can capture a hole from the valence-band top, which frees 1.36 eV. The atoms then move, by 2.9 amu^½ Å in mass-weighted distance, and give 0.49 eV to phonons, so the emission peaks at 0.88 eV. Of that relaxation, 0.08 eV is the correction for the cell's size, mostly for the ions' polarisation beyond it. The motion and its forces are only those within the cell. By the forces that set off that motion, the phonons' mean energy is 24 meV, and so the Huang–Rhys factor is 20. That makes the band 0.26 eV wide at half its height in the cold, and 0.39 eV at 300 K. The two states' parabolas cross 0.39 eV up, which is the classical barrier to capture without light. Any error in HSE06's gap passes into these energies.", "At a charge of −1 the extra electrons spread widely from each of the search's usual starting structures that settled in PBEsol, whose conduction band lies too low. So three distorted starting structures were relaxed again at a k-point where that band lies 0.10 eV higher. The lowest structure that kept those electrons localised wasn't the best at that charge back at the usual k-point. A DX centre isn't ruled out.", "These further numbers aren't settled. A state at a charge of −1 isn't counted, since this method can't put a further, loosely held electron on the same footing as the trapped first one. If it is counted, then by r²SCAN's own states, at +1 and −1, without the trapped one, (+1/−1) lies 0.10 eV below the conduction-band bottom. A carrier in a wide orbital is counted from its band edge there, and moves with it from r²SCAN to HSE06. The energy of so spread an electron depends on the cell. At its one k-point, the perfect crystal's lowest empty level lies 0.12 eV above the conduction-band bottom.", "At a charge of 0 the electron is loosely trapped. In our tests such ones came out up to 1.1 eV deeper than in HSE06, so that charge's energy and levels aren't settled.", "These numbers aren't settled, and are only for information. With the Fermi level at the valence-band top, the formation energy came out at 1.60 eV at a charge of 0. A localised carrier's energy is from an orbital of the distorted cell without it, and moves with its band edge from r²SCAN to HSE06. Counted from the valence-band top, the runs put the level (+1/0) at 1.36 eV."], "on_the_method": {"known_error": "Twenty donors' levels were 0.15 eV from measured ones on average, but the seven deeper than 0.1 eV were 0.4 off and the worst 1.4; formation energies were 0.5 eV off for Schottky and Frenkel pairs, nearly all in halides, and a like calculation of neutral oxygen vacancies was 0.8 eV off."}}, "run_times": {"this_property": ["Our DFT code, r²SCAN single point (16 atoms, 48 k-points): 19 s on 4 vCPUs (Intel Xeon).", "Our DFT code, HSE06 single point with band energies (16 atoms, 60 k-points, bands at 6 k-points): 2.5 min on 32 vCPUs (Intel Xeon).", "Our DFT code, r²SCAN single point with band energies (16 atoms, 60 k-points, bands at 4 k-points): 24 s on 4 vCPUs (Intel Xeon).", "Our DFT code, r²SCAN DFPT Γ-point phonons, permittivity and Born charges with their ground state (16 atoms, 60 k-points, further k-points of its own for the field's response): 80 s on 16 vCPUs (AMD EPYC).", "pydefect, finite-size charge corrections, 18 runs: 2 to 3 s each on 4 vCPUs, summing to 42 s.", "Its runs, timed or not, include those on the perfect crystal, and any on an element, but not those behind its hull of competing phases."]}}